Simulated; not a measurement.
{"formula": "BeZnGe2As4", "space_group": "I-4", "property": "point defect", "of": {"defect": "Al on Zn's site"}, "method": {"name": "r²SCAN supercell at one k-point, searched from several starting structures in PBEsol, corrected for its size, and set against HSE06's band edges", "program": "VASP 6.6.1, with our DFT code for the band edges and the permittivity, and pydefect 0.10.1 for the correction"}, "notes": ["Charges from +1 to −1 were calculated, in a supercell of 48 atoms whose images lie 10.3 Å apart. There, at one mean-value k-point, away from Γ, VASP relaxed nine defect structures with PBEsol, and then, with r²SCAN, the best at each charge that the defect held. A relaxation stops, often at its first step in the second functional, once it is predicted to gain under 4 meV more in the first or 8 meV in the second, and that gain is counted. One that runs out of steps may have up to 50 meV left. The size correction (after Kumagai and Oba) uses a static permittivity of 13.4 to 13.7 by axis.", "Only the nearest neighbours are listed, so longer bonds may be left out."], "caution": "Some of these results are doubtful; see the notes after them.", "values": {"host_band_gap_eV": 1.3, "stable_charges": [1, 0], "transition_levels": [{"charges": "+1/0", "above_valence_band_eV": 1.28, "below_conduction_band_eV": 0.02, "kind": "shallow donor"}], "formation_energy_with_fermi_level_at_valence_band_top_eV": {"+1": -0.2, "0": 1.08}, "formation_energy_with_fermi_level_in_mid_gap_eV": 0.45, "growth_for_these_energies": {"favours_the_defect": "most", "chemical_potentials_from_elements_at_0_K_eV": {"Al": -1.13, "Zn": -0.67}, "in_equilibrium_with": ["the phases into which the crystal would decompose, in its place", "solid ZnGeAs₂ from the Materials Project", "solid AlAs from the Materials Project", "solid GeAs from the Materials Project"]}}, "structure": {"cell": {"a": 5.53, "c": 11.049}, "sites": [["Be", "2a", 0, 0, 0], ["Zn", "2c", 0, 0.5, 0.25], ["Ge", "2b", 0, 0, 0.5], ["Ge", "2d", 0, 0.5, 0.75], ["As", "8g", 0.2363, 0.2369, 0.12]], "relaxed_in": "r²SCAN", "starting_structure": "a calculated one from the Open Quantum Materials Database"}, "ground_state": {"method": "r²SCAN", "program": "our DFT code", "energy_above_hull_meV_per_atom": 9, "magnetic_order": "none"}, "notes_on_the_results": {"notes": ["Aligned by the mean electrostatic potential, HSE06's valence-band top lies 0.19 eV below r²SCAN's, and its conduction-band bottom 0.20 eV above r²SCAN's, whose gap is 0.91 eV with the supercell's settings. Unless it is said below, a deep level stays put while those edges move, so its depth changes by that edge's shift.", "The level (+1/0) is shallow: no deeper state of its electron was found by a search that began in PBEsol, and a hydrogen-like model with a calculated band mass of 0.23 free-electron masses binds it by roughly 0.018 eV.", "At a charge of +1, it has 4 As at 2.44 Å, where Zn had 4 As at 2.43 Å.", "These energies put the crystal 9 meV per atom above its competing phases of other formulas, which is within the functional's error, so it is taken as level with them, which narrows the chemical potentials' range or fixes them.", "At a charge of −1 the extra electrons spread widely from each of the search's usual starting structures that settled in PBEsol, whose conduction band lies too low. So three distorted starting structures were relaxed again at a k-point where that band lies 0.19 eV higher. None gave a settled structure with those electrons localised in the gap. A DX centre isn't ruled out.", "With the Fermi level at the valence-band top, the formation energy is 3.02 eV at a charge of −1. By these runs that charge is never stable, and in a larger cell the defect may not keep it.", "With the Fermi level less than 0.20 eV above the valence-band top its energy is below zero, so it would form until it had pushed the Fermi level back.", "The remaining notes are on the crystal's structure and ground state.", "At its size, the gap in r²SCAN is typically 20 to 40% too narrow, by our tests, and can be under half the real one."], "on_the_method": {"known_error": "Twenty donors' levels were 0.15 eV from measured ones on average, but the seven deeper than 0.1 eV were 0.4 off and the worst 1.4; formation energies were 0.5 eV off for Schottky and Frenkel pairs, nearly all in halides, and a like calculation of neutral oxygen vacancies was 0.8 eV off."}}, "run_times": {"this_property": ["Our DFT code, r²SCAN single point (8 atoms, 4×4×4 k-mesh): 8 s on 4 vCPUs (AMD EPYC).", "Our DFT code, HSE06 single point with band energies (8 atoms, 5×5×5 k-mesh, bands at 3 k-points): 98 s on 16 vCPUs (AMD EPYC).", "Our DFT code, r²SCAN single point with band energies (8 atoms, 128 k-points, bands at 4 k-points): 11 s on 4 vCPUs (AMD EPYC).", "Our DFT code, r²SCAN DFPT Γ-point phonons, permittivity and Born charges with their ground state (8 atoms, 128 k-points, 432-point k-mesh for the density and further k-points of its own for the field's response): 2.1 min on 16 vCPUs (AMD EPYC).", "pydefect, finite-size charge corrections, 9 runs: 2 to 3 s each on 4 vCPUs (AMD EPYC), summing to 22 s.", "Its runs, timed or not, include those on the perfect crystal, and any on an element, but not those behind its hull of competing phases."]}}